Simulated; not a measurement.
{"what": "Modifying a surface, as before an etch: added H, on bare Mo(110)", "coverage": "3 H atoms in the cell, which is 3.6 per nm², or 1/4 for each (1×1) cell of the unreconstructed face", "series": "The coverage changes, through 1, 3, 4, 6, 9, 12, 18 and 24 in the cell.", "method": "Plane-wave PAW DFT in our DFT code, with a smooth cutoff centred on 570 eV, a shifted 4×4 mesh, a dipole correction, and Gaussian smearing of 0.2 eV, extrapolated to zero. Slabs and gases were relaxed in r²SCAN+rVV10. RPBE and rev-vdW-DF2 are single points on the r²SCAN+rVV10 structures and lattice, and of those only rev-vdW-DF2 has dispersion. The cell keeps the untreated lattice, so a modified layer can be strained. Energies have no zero-point, thermal or spin–orbit terms, and none is a barrier. Each slab's energy had a search for lower electronic states, spin-polarised ones included. Each gas is the lowest of a few shapes, in each functional's own lowest spin, which needn't be the measured ground state.", "starting_surface": "Mo₆₀, over 83.9 Å². The slab was cut from the bulk crystal, with 5 atomic layers. The lowest 2 are held at the bulk's places.", "search": "Basin hopping with short anneals, on the learned potentials PET-MAD-XS and PET-MAD-S (1.6), which have no spin, tried 7,003 structures, with the added atoms on the surface, in its bonds and beneath it. The lowest structures with other added elements were also tried here, first on a learned potential. The surface's own atoms could move, but none was added or lost. A structure didn't count if a molecule had come off (but for a hydride that hydrogen bonds hold), if two like added atoms had bonded, if one lay among the held atoms, or if it stood over 6 Å above the starting top. DFT calculated 14 of them and relaxed 12, with PET-MAD-S choosing the optimiser's steps. DFT ranked them without spin, apart from the few that had a search for lower states. The lowest in this cell needn't be the real surface's form, nor one that it can reach.", "known_errors": "This kind's check against measurements passed for structures, and missed for energies and levels. In r²SCAN+rVV10, 25 bond lengths of adatoms on metals, Si and Ge were off by a mean 1.3% (0.03 Å), and the commonest site was right in all 30 layers, though for I on Ni(100) the lowest structure was a rebuilt one, and not the measured overlayer. It overbound H, O, Cl and I on metals by a mean 12% of the bond to the free atom (0.41 eV in 14 cases, against a mark of 8%), and by 28% in the four with a halogen. On those 14, rev-vdW-DF2 erred by 12% and RPBE by 5%. They take the lowest calculated coverage, which can be below the measured one. In r²SCAN+rVV10, eight changes of a work function, ionisation energy or electron affinity were off by a mean 38% (0.51 eV, against a mark of 25%), and 11 of 12 measured signs were right. The largest error was 87% (2.6 eV), for O on diamond, where the search found a rebuilt layer that the real surface needn't have. Against nine measured enthalpies of reactions among main-group gases, the bare electronic energies were off by a mean 2% (0.16 eV) in r²SCAN+rVV10, 8% in RPBE, 5% in rev-vdW-DF2 and 2% in HSE06. Against four of tungsten's fluorides, which also lack spin–orbit coupling, r²SCAN+rVV10 overbound by a mean 7% (0.9 eV). Removal energies haven't been checked against measurements, and aren't etch rates. They can jump by several eV between coverages, with how well the hole heals. Of about 1,600 whose remaining atoms another calculation also reached, a fifth were over 10% lower with the rest in its lowest known form. RPBE's removal energies can be far below the others'. In one test each on Si, TiN and HfO₂, relaxing the slabs in RPBE at its own volume raised them by 1, 5 and 19% (up to 0.65 eV), which closed under a fifth of that difference. A second search, twice as hard and from another seed, ended over 0.05 eV a cell above or below the first in 3 of 78 plain overlayers, and in 33 of 76 rebuilt layers. Those 33 differed by a median 3% of the mean reaction energy (0.04 eV), and four by over 10%. On the same structures and one k-point, VASP differed from our DFT code by a mean 0.7% in both 173 reaction energies (0.01 eV) and 100 removal energies (0.03 eV). We relaxed two coverages of F on this face again in r²SCAN+rVV10, on a slab with two more free layers. That moved their mean energies from F₂ by under 1%, and their changes of the work function by at most 0.07 eV (3%).", "lowest_structure_in_r²SCAN+rVV10": "The added atoms lie on the surface, and break none of its back bonds.", "reaction_energies_eV (negative is downhill)": [{"reaction": "1/2 H₂(g) → H(surface)", "mean_from_the_starting_surface": {"r²SCAN+rVV10": -0.83, "RPBE": -0.59, "rev-vdW-DF2": -0.71}, "methods_on_its_sign": "they agree", "mean_from_1_to_3_in_the_cell": {"r²SCAN+rVV10": -0.84, "RPBE": -0.59, "rev-vdW-DF2": -0.72}}, {"reaction": "H(g) → H(surface)", "mean_from_the_starting_surface": {"r²SCAN+rVV10": -3.16, "RPBE": -2.88, "rev-vdW-DF2": -3.14}, "methods_on_its_sign": "they agree"}], "taking_off_an_atom": {"about": "The energy to take one atom of the surface into the gas, alone or with ligands from within 5 Å. PET-MAD-S ranked up to 12 unlike atoms that have enough within that reach, mostly with only their own and the nearest others, and DFT relaxed what the easiest of those left behind. That had no further search, so each value is an upper bound on its reaction's energy in this cell. A lone atom was taken from a modified site. Bonds and moves are net changes, since a like atom can drop into the hole. Only these products were tried.", "from_this_surface": [{"leaves_as": "Mo(g)", "its_unpaired_electrons_in_r²SCAN+rVV10": 6, "energy_eV": {"r²SCAN+rVV10": 7.56, "RPBE": 6.98, "rev-vdW-DF2": 8.17}, "methods_on_the_sign": "they agree", "bonds_cut": {"Mo–Mo": 6, "Mo–H": 1}, "net_bonds_gained_by_the_rest": {"Mo–H": 1}, "atoms_tried": 2, "largest_move_of_the_rest_Å": 1.16}], "from_the_starting_surface": [{"leaves_as": "Mo(g)", "its_unpaired_electrons_in_r²SCAN+rVV10": 6, "energy_eV": {"r²SCAN+rVV10": 7.62, "RPBE": 7.07, "rev-vdW-DF2": 8.24}, "methods_on_the_sign": "they agree", "bonds_cut": {"Mo–Mo": 6}, "atoms_tried": 1, "largest_move_of_the_rest_Å": 0.08}]}, "the_modified_layer": {"about": "All in r²SCAN+rVV10, as means over each group. For the surface's own atoms, two numbers are the values before and after the modification. Bonds are judged by distance. A back bond joins two of the starting surface's atoms, other than H and terminal groups, and counts as broken once it's 25% longer or another atom has gone into it. ICOHP (more negative for a stronger covalent bond, and not a bond energy) and the bond order ICOBI come from our DFT code's own, still provisional projection, and compare only between bonds of the same elements. Bader's charges are left out where their basins are in doubt. Löwdin's depend on the projection, and show only trends.", "added_atoms": [{"atoms": "3 H, bonded to 3 Mo", "height_over_those_Å": 1.07, "Bader_charge_e": -0.51, "Löwdin_charge_e": -0.24, "H–Mo": {"length_Å": 1.991, "range_Å": [1.95, 2.01], "ICOHP_eV": -1.59, "ICOBI": 0.23}}], "lowest_and_highest_added_atom_over_the_starting_top_Å": [1.09, 1.09], "mean_distance_to_the_nearest_like_added_atom_Å": {"H": 5.45}, "the_surface's_atoms": [{"atoms": "9 Mo, bonded to 1 H of the added atoms", "rise_Å": 0.03, "Bader_charge_e": [-0.07, 0.09], "change_of_Löwdin_charge_e": 0.07, "back_bonds_an_atom": {"before": 6.0, "kept": 6.0}, "kept_back_bonds": {"to": "Mo", "length_Å": [2.695, 2.704], "ICOHP_eV": [-2.27, -2.18], "ICOBI": [0.627, 0.596]}}], "broken_back_bonds_in_the_cell": 0}, "levels_eV": {"work_function_before_and_after": {"r²SCAN+rVV10": [4.66, 4.65], "RPBE": [4.38, 4.4], "rev-vdW-DF2": [4.78, 4.79]}, "its_change": {"r²SCAN+rVV10": -0.01, "RPBE": 0.02, "rev-vdW-DF2": 0.02}}, "other_structures": {"others_that_r²SCAN+rVV10_relaxed_to_within_0.01_to_0.2_eV_a_cell": 4, "some_with_other_sites_or_bonds (which needn't be the next lowest)": [{"r²SCAN+rVV10_energy_above_this_one_eV_a_cell": 1.49, "added_atoms": "2 H bonded to 3 Mo; 1 H bonded to 4 Mo, with at least one of those over 0.6 Å above it. Broken bonds of the surface's own: 0."}]}, "structure": {"about": "Relaxed in r²SCAN+rVV10, in Cartesian Å, and without its 36 deepest atoms.", "cell": [[10.428, 0.0, 0.0], [-3.792, 8.044, 0.0], [0.0, 0.0, 28.0]], "added": ["H 4.95 0.56 11.90", "H 0.21 3.24 11.90", "H 5.90 5.93 11.90"], "others": ["Mo 6.66 0.65 10.84", "Mo -2.82 6.02 10.84", "Mo 1.92 3.33 10.84", "Mo 9.48 1.99 10.84", "Mo 0.00 7.35 10.84", "Mo 4.74 4.67 10.84", "Mo 4.25 2.03 10.82", "Mo 5.20 7.39 10.82", "Mo -0.49 4.71 10.82", "Mo 7.12 3.33 10.79", "Mo 1.43 0.65 10.79", "Mo 2.38 6.01 10.79", "Mo 3.79 6.70 8.69", "Mo 2.85 1.34 8.69", "Mo 5.69 2.68 8.69", "Mo -1.89 4.02 8.69", "Mo 0.95 5.36 8.69", "Mo 6.63 8.04 8.69", "Mo 0.48 2.68 8.68", "Mo 1.42 8.04 8.68", "Mo 6.16 5.36 8.68", "Mo 3.32 4.01 8.67", "Mo 8.06 1.33 8.67", "Mo -1.42 6.70 8.67"]}, "run_times": ["r²SCAN+rVV10 relaxation of the starting surface in our DFT code, with other functionals' single points (60 atoms): 2,404 s on 16 vCPUs (AMD EPYC).", "r²SCAN+rVV10 relaxations of a gas in our DFT code, with other functionals' single points, 3 runs (1 to 2 atoms): 29 to 924 s each on 8 vCPUs (AMD EPYC).", "relaxations with the treatment undone, on the learned potential PET-MAD-S (1.6): 27 s on 32 vCPUs (AMD EPYC).", "r²SCAN+rVV10 relaxations of the surfaces that products leave behind, in our DFT code, with other functionals' single points, 2 runs (59 to 62 atoms): 1,392 to 1,573 s each on 32 vCPUs (AMD EPYC).", "basin hopping on the learned potentials PET-MAD-XS and PET-MAD-S (1.6), 2 runs (63 atoms): 470 to 599 s each on 16 vCPUs (AMD EPYC, Intel Xeon).", "r²SCAN+rVV10 relaxations of a coverage's candidates in our DFT code, with other functionals' single points (63 atoms): 3,486 s on 32 vCPUs (AMD EPYC).", "relaxations with a learned potential, and not DFT (63 atoms): 1 s on one shared H100."]}